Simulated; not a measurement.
{"material": "amorphous Zr₇₈Ta₂₂ oxide", "family": "amorphous high-κ oxides", "design": {"base": "Zr", "second": "Ta", "second_percent": 22, "third": null, "third_percent": 0, "fourth": null, "fourth_percent": 0, "nitrogen": 0}, "nominal_atomic_percent": {"O": 67.85, "Ta": 7.07, "Zr": 25.08}, "method": "One cell of this glass, which learned potentials quenched from the melt and DFT then relaxed. One cell's values scatter about the glass's. Springs kept the hot anions from pairing. So fast a quench leaves more disorder than a real glass has, and the composition may really crystallise or unmix. VASP then calculated the cells in r²SCAN+rVV10 at one k-point, without spin. A cell counts as relaxed if no force is over 0.15 eV/Å. A learned potential proposes how the ions follow a strain or a field, and directions in which it slides are pinned. That can leave one cell's modulus a fifth too high. The moduli are Voigt's averages, an upper bound. Neighbours are counted within 1.32 times the cation's usual distance to its three nearest anions, and their means are over the cations. The mean bond length averages each kind of bond's median. The formation energy is from the elements' crystals and molecules, whose runs had their own cutoff and k-meshes, with no correction. The electrons' responses are plain r²SCAN's. The spectrum is of independent electrons on a finer mesh, with the empty bands raised by HSE06's shift. Tauc's line is fitted where α is 30,000 to 200,000 per cm, and no gap is given where it ends well below the cells' lowest transitions. The index is at 633 nm, from ε∞ in a finite field, with that spectrum's dispersion.", "check_against_measurements": {"summary": "Against measurements on dense films and bulk glasses of oxides and oxynitrides, this method's mean error, and its root-mean-square error in a change, were: density 1% low and 5% (45 cases); Young's modulus 18% low and 21% (29 cases); index 1% high and 3% (34 cases); dielectric constant κ 3% low and 37% (76 cases); Tauc gap 13% low and 23% (31 cases, and 1 with no value). Over amorphous materials of all sorts, they were 1% high and 2% for 50 bond lengths, and 1% high and 13% for 53 coordination numbers. No formation energy or thermal conductivity was compared.", "properties": {"density": {"bar": "met", "least_change_taken_as_resolved": "12%"}, "Young's modulus": {"bar": "missed, with an error in a change of 21% (23% among films), against a bar of 11% and 64% for predicting no change", "least_change_taken_as_resolved": "26%"}, "refractive index": {"bar": "missed, with an error in a change of 4.1% among films, against a bar of 3.5% and 19% for predicting no change", "least_change_taken_as_resolved": "7%"}, "dielectric constant κ": {"bar": "missed, with an error in a change of 37% (45% among films), against a bar of 15% and 90% for predicting no change", "least_change_taken_as_resolved": "57%"}, "Tauc gap": {"bar": "missed, with an error in a change of 23%, against a bar of 9% and 39% for predicting no change", "least_change_taken_as_resolved": "26%"}, "mean bond length": {"bar": "missed, with an error in a change of 2.7% among films, against a bar of 2% and 22% for predicting no change", "least_change_taken_as_resolved": "4%"}, "mean coordination number": {"bar": "missed, with an error in a change of 13% (15% among films), against a bar of 10% and 69% for predicting no change", "least_change_taken_as_resolved": "17%"}}}, "known_limit": "In the comparison with measurements, five of nine films with much La or Zr had a calculated κ of 1.6 to 1.8 times the measured one, though two of LaLuO₃ had a third too little. So a rise in κ that comes from adding either may not be real.", "atoms_in_the_cell": {"O": 65, "Ta": 6, "Zr": 25}, "density_g_per_cm3": 6.305, "youngs_modulus_gpa": 124.193, "mean_coordination": 6.516, "mean_bond_length_angstrom": 2.106, "formation_energy_ev_per_atom": -3.512, "static_dielectric_constant": 26.319, "refractive_index": 2.231, "tauc_gap_ev": 4.727, "bulk_modulus_gpa": 129.484, "shear_modulus_gpa": 46.336, "electronic_dielectric_constant": 4.79, "hse06_gap_between_levels_at_gamma_ev": 4.621, "failures": [], "structure_from_the_learned_potential": {"cubic_cell_side_angstrom": 10.574, "positions_angstrom": {"O": [[7.03, 9.264, 9.007], [8.185, 9.301, 2.088], [9.049, 3.288, 4.628], [5.298, 3.906, 6.035], [2.296, 0.792, 10.444], [9.155, 8.447, 4.481], [4.534, 9.75, 10.245], [8.092, 6.021, 8.467], [3.761, 8.769, 2.107], [5.737, 7.097, 8.117], [0.77, 7.103, 5.309], [7.16, 1.377, 6.129], [0.352, 0.891, 4.799], [2.263, 9.677, 5.042], [0.283, 6.473, 8.762], [6.708, 2.954, 3.416], [9.287, 4.116, 10.261], [0.361, 9.923, 1.788], [1.576, 0.96, 7.999], [4.012, 8.743, 7.153], [10.09, 1.547, 10.466], [8.807, 2.656, 1.721], [6.069, 7.937, 0.823], [1.088, 3.732, 9.304], [3.363, 2.989, 8.59], [1.971, 8.26, 0.021], [2.82, 6.319, 3.39], [1.727, 4.114, 4.168], [9.155, 5.97, 3.902], [7.57, 5.437, 2.06], [4.494, 0.591, 7.967], [1.77, 4.793, 6.944], [4.151, 6.287, 0.591], [10.356, 2.764, 7.246], [0.163, 7.222, 2.081], [8.452, 1.065, 8.528], [3.062, 6.653, 8.837], [6.895, 7.644, 3.404], [6.15, 1.617, 9.351], [9.11, 7.13, 0.184], [6.639, 9.107, 5.836], [6.835, 6.299, 5.95], [9.501, 5.256, 6.385], [10.106, 9.121, 9.521], [5.033, 1.235, 1.199], [9.751, 10.472, 6.784], [3.507, 3.329, 0.664], [4.661, 7.943, 4.421], [3.82, 6.257, 6.145], [5.075, 4.782, 9.106], [1.391, 8.904, 7.267], [8.524, 0.479, 3.929], [5.929, 10.24, 3.14], [10.308, 4.557, 2.335], [4.53, 0.526, 5.349], [1.417, 5.444, 0.508], [9.232, 7.983, 6.954], [2.8, 0.539, 2.839], [2.503, 2.106, 5.969], [3.986, 2.806, 3.806], [7.77, 0.629, 0.635], [6.507, 3.504, 0.554], [7.806, 3.576, 8.193], [0.652, 2.049, 2.262], [4.996, 5.082, 3.084]], "Ta": [[7.451, 9.438, 4.067], [1.78, 2.981, 7.502], [8.688, 6.697, 5.661], [8.479, 4.033, 2.972], [0.561, 7.068, 0.086], [5.231, 7.652, 6.268]], "Zr": [[6.187, 10.065, 1.02], [8.541, 7.938, 8.894], [2.23, 9.955, 1.181], [3.936, 9.802, 3.891], [6.4, 4.947, 7.75], [2.964, 0.001, 6.834], [5.648, 2.263, 5.02], [4.646, 7.745, 9.774], [4.101, 1.464, 9.89], [8.565, 7.198, 2.173], [0.304, 3.379, 0.716], [0.262, 9.268, 5.58], [1.825, 2.001, 3.877], [9.245, 1.684, 5.79], [9.427, 0.579, 1.927], [7.924, 2.463, 10.138], [3.198, 4.773, 9.858], [9.709, 4.604, 8.329], [6.635, 0.35, 7.906], [10.347, 0.345, 8.791], [1.953, 6.899, 7.197], [4.896, 7.016, 2.398], [3.649, 4.796, 4.579], [5.191, 3.239, 1.894], [0.866, 5.944, 3.551]]}}, "structure_relaxed_by_dft": {"cubic_cell_side_angstrom": 10.508, "positions_angstrom": {"O": [[6.915, 9.119, 9.115], [8.265, 9.174, 2.336], [8.985, 3.164, 4.76], [5.198, 3.958, 6.019], [2.236, 1.077, 10.469], [8.91, 8.214, 4.556], [4.24, 9.84, 10.166], [8.153, 6.012, 7.949], [3.529, 8.638, 2.175], [5.733, 6.903, 8.173], [0.759, 7.122, 5.142], [6.936, 1.532, 6.308], [0.129, 0.597, 4.21], [2.278, 9.694, 4.963], [0.164, 6.463, 8.835], [6.644, 2.93, 3.453], [9.169, 4.155, 10.271], [0.346, 9.905, 1.505], [1.695, 0.912, 8.042], [4.431, 8.935, 7.459], [10.043, 1.775, 10.107], [8.769, 2.526, 1.819], [5.811, 8.054, 0.744], [1.066, 3.933, 9.088], [3.256, 3.037, 8.542], [2.046, 8.23, 10.401], [2.823, 6.345, 3.442], [1.693, 4.068, 4.033], [9.113, 5.797, 4.047], [7.525, 5.272, 2.118], [4.462, 0.94, 7.852], [2.172, 4.613, 6.564], [4.095, 6.28, 0.475], [10.291, 2.718, 7.227], [0.155, 7.266, 2.107], [8.392, 0.814, 8.218], [2.967, 6.557, 8.587], [6.72, 7.461, 3.171], [6.181, 1.127, 9.577], [8.947, 7.089, 0.231], [6.79, 9.137, 6.104], [6.858, 6.344, 5.857], [10.145, 5.403, 6.524], [10.071, 9.013, 9.464], [4.949, 1.299, 1.255], [10.151, 0.035, 6.647], [3.479, 3.428, 0.687], [5.03, 8.275, 4.52], [3.897, 6.462, 5.99], [5.069, 4.56, 9.073], [1.603, 8.698, 7.113], [8.134, 0.363, 4.246], [5.884, 10.152, 2.927], [10.202, 4.548, 2.292], [4.584, 0.464, 5.342], [1.381, 5.512, 0.534], [9.39, 8.046, 6.972], [2.778, 0.605, 2.719], [2.295, 1.887, 5.848], [3.917, 2.792, 3.821], [7.98, 0.51, 0.72], [6.488, 3.372, 0.514], [7.726, 3.486, 8.187], [0.678, 2.087, 2.127], [4.918, 5.074, 3.067]], "Ta": [[7.12, 9.197, 4.092], [1.758, 2.922, 7.38], [8.813, 6.602, 5.861], [8.446, 3.927, 3.057], [0.528, 7.166, 0.144], [5.326, 7.612, 6.358]], "Zr": [[6.18, 10.141, 0.766], [8.482, 7.877, 8.894], [2.269, 9.978, 1.044], [3.919, 9.837, 3.763], [6.273, 4.835, 7.666], [2.986, 10.419, 6.824], [5.545, 2.261, 5.02], [4.448, 7.843, 9.617], [4.057, 1.601, 9.851], [8.502, 7.074, 2.275], [0.334, 3.419, 0.643], [0.295, 9.182, 5.377], [1.753, 1.974, 3.777], [8.944, 1.532, 5.923], [9.437, 0.505, 2.316], [7.898, 2.304, 10.126], [3.143, 4.821, 9.75], [9.574, 4.469, 8.328], [6.361, 0.126, 7.767], [10.324, 0.344, 8.738], [1.504, 6.657, 7.162], [4.773, 6.973, 2.302], [3.566, 4.809, 4.645], [5.156, 3.279, 1.907], [0.858, 5.874, 3.461]]}}, "run_times": ["melt and quench on the learned potential PET-MAD-S 1.6 (with VASP's single points, to correct its pressure), 6 runs (96 to 103 atoms): 7,500 to 8,504 s each on 4 vCPUs (AMD EPYC).", "r²SCAN+rVV10 relaxation in VASP, 6 runs (96 to 103 atoms): 340 to 1,316 s each on 16 vCPUs (AMD EPYC, Intel Xeon).", "r²SCAN response to a field in VASP, 4 runs (96 to 103 atoms): 959 to 1,357 s each on 16 vCPUs (Intel Xeon).", "r²SCAN+rVV10 force constants in VASP, 4 runs (96 to 103 atoms): 494 to 808 s each on 16 vCPUs (AMD EPYC).", "r²SCAN+rVV10 elastic constants in VASP, 6 runs (96 to 103 atoms): 800 to 1,201 s each on 16 vCPUs (AMD EPYC, Intel Xeon).", "HSE06 levels in VASP, 4 runs (96 to 103 atoms): 168 to 245 s each on 16 vCPUs (Intel Xeon).", "r²SCAN optical spectrum in VASP, 4 runs (96 to 103 atoms): 633 to 1,052 s each on 16 vCPUs (AMD EPYC, Intel Xeon)."]}